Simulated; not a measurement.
{"formula": "BaTaF7", "space_group": "Pa-3", "property": "point defect", "of": {"defect": "Ti on Ta's site"}, "method": {"name": "r²SCAN supercell at one k-point, searched from several starting structures in PBEsol, corrected for its size, and set against HSE06's band edges", "program": "VASP 6.6.1, with our DFT code for the band edges and the permittivity, and pydefect 0.10.1 for the correction", "known_error": "Twenty-four acceptors' levels were 0.26 eV from measured ones on average, and mostly too deep; formation energies were 0.5 eV off for Schottky and Frenkel pairs, nearly all in halides, and a like calculation of neutral oxygen vacancies was 0.8 eV off."}, "notes": ["Where Ti has a partly filled d or f shell, its levels are less sure, since r²SCAN misplaces such a shell.", "The remaining notes are on the crystal's structure and ground state.", "The gap of a halide in r²SCAN is typically 25 to 35% too narrow, by our tests."], "caution": "Some of these results are doubtful; see the notes after them.", "values": {"host_band_gap_eV": 8.06, "stable_charges": [0, -1, -2], "further_charges_may_be_stable": true, "transition_levels": [{"charges": "0/-1", "above_valence_band_eV": 2.35, "below_conduction_band_eV": 5.71}, {"charges": "-1/-2", "above_valence_band_eV": 7.37, "below_conduction_band_eV": 0.69}], "formation_energy_with_fermi_level_at_valence_band_top_eV": {"0": 1.85, "-1": 4.2, "-2": 11.57}, "formation_energy_with_fermi_level_in_mid_gap_eV": 0.17, "growth_for_these_energies": {"favours_the_defect": "most", "chemical_potentials_from_elements_at_0_K_eV": {"Ti": -13.75, "Ta": -15.54}, "in_equilibrium_with": ["F₂ gas at 1000 K and 1 bar", "solid BaTiF₆ from the Materials Project"]}, "unpaired_electrons": {"0": 1, "-1": 0, "-2": 1}, "capture_of_a_carrier": {"charge_before": 0, "captures": "electron", "zero_phonon_line_eV": 5.71, "relaxation_energy_eV": 2.43, "mean_phonon_energy_meV": 54, "huang_rhys_factor": 45.1, "classical_barrier_to_nonradiative_capture_eV": 1.1, "emission_peak_if_radiative_eV": 3.28, "emission_width_at_300_K_eV": 0.97}}, "structure": {"cell": {"a": 9.908}, "sites": [["Ba", "4a", 0, 0, 0], ["Ba", "4b", 0.5, 0.5, 0.5], ["Ta", "8c", 0.2234, 0.2234, 0.2234], ["F", "8c", 0.3358, 0.3358, 0.3358], ["F", "24d", 0.0529, 0.1178, 0.2561], ["F", "24d", 0.1008, 0.1348, 0.7747]], "relaxed_in": "r²SCAN", "starting_structure": "a calculated one from the Materials Project"}, "ground_state": {"method": "r²SCAN", "program": "our DFT code", "energy_above_hull_meV_per_atom": 0, "magnetic_order": "none"}, "notes_on_the_results": {"notes": ["Charges from +1 to −2 were calculated, in a supercell of 72 atoms whose images lie 9.9 Å apart. There, at one mean-value k-point, away from Γ, VASP relaxed 13 defect structures with PBEsol, and then, with r²SCAN, the best at each charge that the defect held. A relaxation stops, often at its first step in the second functional, once it is predicted to gain under 4 meV more in the first or 8 meV in the second, and that gain is counted. One that runs out of steps may have up to 50 meV left. The size correction (after Kumagai and Oba) uses a static permittivity of 10.0.", "Aligned by the mean electrostatic potential, HSE06's valence-band top lies 1.09 eV below r²SCAN's, and its conduction-band bottom 0.48 eV above r²SCAN's, whose gap is 6.49 eV with the supercell's settings. These values leave out spin–orbit coupling, which narrows the ground state's gap by 0.06 eV. Unless it is said below, a deep level stays put while those edges move, so its depth changes by that edge's shift.", "At a charge of −1, it has 7 F at 1.90 to 2.04 Å, where Ta had 7 F at 1.93 to 2.01 Å. At a charge of 0, with one unpaired electron and 92% of the atoms' spin on two F, it has 7 F at 1.85 to 2.03 Å, where Ta had 7 F at 1.93 to 2.01 Å, and lies 0.3 Å off the site. At a charge of −2, with one unpaired electron and 92% of the atoms' spin on one Ti, it has 7 F at 2.01 to 2.10 Å, where Ta had 7 F at 1.93 to 2.01 Å. At a charge of +1, with two unpaired electrons and 61% of the atoms' spin on three F, it has 7 F at 1.83 to 2.04 Å, where Ta had 7 F at 1.93 to 2.01 Å, and lies 0.3 Å off the site.", "At a charge of 0 the defect can capture an electron from the conduction-band bottom, which frees 5.71 eV. The atoms then move, by 5.9 amu^½ Å in mass-weighted distance, and give 2.43 eV to phonons, so the emission peaks at 3.28 eV. Of that relaxation, 0.63 eV is the correction for the cell's size, mostly for the ions' polarisation beyond it. The motion and its forces are only those within the cell. By the forces that set off that motion, the phonons' mean energy is 54 meV, and so the Huang–Rhys factor is 45. That makes the band 0.85 eV wide at half its height in the cold, and 0.97 eV at 300 K. The two states' parabolas cross 1.1 eV up, which is the classical barrier to capture without light. Any error in HSE06's gap passes into these energies. Stiff modes rule the phonons' mean energy, so the Huang–Rhys factor is a lower bound. This isn't the light of a transition within Ti's own d or f shells, which wasn't calculated. The electron is taken from its band's edge, though by this method it first traps itself in this crystal, by 1.36 eV, which would lower the zero-phonon line by as much. In our tests in GaN, this method's emission peaks were 0.15 to 0.9 eV too low.", "At a charge of +1, but for the move of the valence-band top to HSE06's, holes are bound hardly more deeply than in the perfect crystal, if at all, and may lie on the host. So that charge isn't counted. Whether a charge more positive than 0 is stable isn't known, since that turns on an energy that this method can't give.", "These numbers aren't settled, and are only for information. With the Fermi level at the valence-band top, the formation energy came out at 0.84 eV at a charge of +1. Counted from the valence-band top, the runs put the level (+1/0) at 1.01 eV.", "F₂ is taken as no richer than at 1000 K and 1 bar, and all else is at 0 K. With the Fermi level less than 3.86 eV below the conduction-band bottom its energy is below zero, so it would form until it had pushed the Fermi level back.", "By this method, the last electron at a charge of −2 is bound hardly more deeply, if at all, than one that traps itself in the perfect crystal, which gains 1.36 eV with its self-interaction avoided. So it may belong or pass to the host, and that charge may not be stable. Each charge's spin was chosen at a k-point that splits degenerate levels, and in PBEsol unless another came close there, so a higher one may be the true one. Only the nearest neighbours are listed, so longer bonds may be left out. HSE06 often makes so wide a gap too narrow, by a few tenths of an eV or, in the widest, by over 2 eV, so levels may lie further from one edge or both than is given, and one just inside the true gap may be missed. The edges' error also passes into the formation energies of charged states, and of those with a shallow or localised carrier.", "The remaining notes are on the crystal's structure and ground state.", "Learned potentials relaxed some other structures of this formula and put them higher, and DFT didn't calculate them, so one may still be lower."]}, "run_times": {"this_property": ["Our DFT code, r²SCAN single point (72 atoms, 3×3×3 k-mesh): 11 s on 16 vCPUs (AMD EPYC).", "Our DFT code, HSE06 single point with band energies (72 atoms, 2×2×2 k-mesh, bands at 2 k-points): 5.7 min on 32 vCPUs (AMD EPYC).", "Our DFT code, r²SCAN single point with band energies (72 atoms, 3×3×3 k-mesh, bands at 4 k-points): 15 s on 16 vCPUs (AMD EPYC).", "Our DFT code, r²SCAN DFPT Γ-point phonons, permittivity and Born charges with their ground state (72 atoms, 3×3×3 k-mesh, further k-points of its own for the field's response): 5.8 min on 16 vCPUs (AMD EPYC).", "pydefect, finite-size charge corrections, 15 runs: 2 to 4 s each on 4 vCPUs (Intel Xeon), summing to 37 s.", "Its runs, timed or not, include those on the perfect crystal, and any on an element, but not those behind its hull of competing phases."]}}